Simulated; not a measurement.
{"formula": "CrVW2O8", "space_group": "Cmmm", "property": "band gap", "method": {"name": "HSE06, without phonons or spin–orbit coupling", "program": "dft", "known_error": "In our tests on 44 magnetic insulators of 3d metals, HSE06 missed the measured gap, mostly an edge of absorption, by 0.7 eV on average, and was usually too wide."}, "notes": ["Those differ slightly, which adds to the error of any difference between the runs, and can by itself fail a check.", "The least direct gap is taken within one spin.", "HSE06's band edges were sought on its k-mesh, at points where the ground state's bands lie at or near their edges, and where its own levels pointed to a narrower gap. So a place that symmetry doesn't fix is usually taken from those bands, and is only rough.", "Spin–orbit coupling, which is left out, may change this gap.", "An atomic sphere holds only a third to three quarters of a 4d or 5d ion's spin.", "Coordinates of k are in the reciprocal axes of the conventional cell.", "The remaining notes are on the crystal's structure and ground state.", "The gap in r²SCAN+U may be too narrow, but a U on Mo or W can also open a gap in a crystal that is really a metal.", "The magnetic orders were compared without spin–orbit coupling, which is strong on W, and can change which is lowest.", "r²SCAN+U can choose the wrong magnetic order, or give one to a crystal that really has none."], "caution": "Some of these results are doubtful; see the notes after them.", "structure": {"cell": {"a": 6.386, "b": 6.486, "c": 6.259}, "sites": [["Cr", "2a", 0, 0, 0], ["V", "2d", 0, 0, 0.5], ["W", "4l", 0, 0.5, 0.2485], ["O", "4i", 0, 0.3052, 0], ["O", "4j", 0, 0.3051, 0.5], ["O", "8o", 0.2013, 0, 0.2466]], "relaxed_in": "r²SCAN+U (U = 1 eV on Cr, 1 eV on V and 3 eV on W)", "starting_structure": "a calculated one, made by putting other elements into a structure from the Materials Project or the Crystallography Open Database and relaxing it with the learned potential PET-OMat"}, "values": {"band_gap_eV": 0.81, "gap_type": "indirect", "valence_top_at": "zone-boundary point k = (0.5, 0.5, 0.5)", "conduction_bottom_at": "Γ", "least_direct_gap_eV": 0.98, "least_direct_gap_at": "near k = (0, 0.48, 0.5)", "band_gap_with_spin_orbit_eV": null, "sizes_of_the_largest_moments_within_atomic_spheres_μB": {"Cr": 2.5, "V": 1.56, "W": 0.47}}, "ground_state": {"method": "r²SCAN+U", "program": "dft", "energy_above_hull_meV_per_atom": 0, "band_gap_eV": 0.59, "band_gap_with_spin_orbit_eV": 0.6, "magnetic_order": "ferromagnetic"}, "notes_on_the_results": {"notes": ["Both edges belong to the majority spin.", "HSE06 can hold up moments and open a false gap in a compound of a 4d or 5d metal that is really a metal, as many ruthenates and molybdates are.", "HSE06 with spin–orbit coupling isn't set up here for magnets. The change that the coupling makes in r²SCAN+U would leave a gap of 0.82 eV, but what it does to this partly filled shell there needn't hold in HSE06.", "The remaining notes are on the crystal's structure and ground state.", "The gap depends on the magnetic order: on the k-points of the final runs in r²SCAN+U, an order with opposed spins at +9.7 meV per Cr or V or W atom has a gap about 0.3 eV wider than the given order's.", "A U works against bonds between atoms of Mo or W, and favours moments in their place: in our tests with r²SCAN, it removed the pairs of MoO₂'s measured structure, and took the real La₂Mo₂O₇ from 9 to 67 meV per atom above the hull. Here such atoms have moments and lie near enough to bond, so those moments, the structure and any gap may be false, and the crystal may seem more stable than it is."]}, "run_times": {"this_property": ["HSE06 single point with band energies (12 atoms, 64 k-points, bands at 3 k-points, spin-polarised): 41 s on 16 vCPUs (AMD EPYC).", "PBEsol+U single point, 2 runs (12 atoms, 32 k-points, spin-polarised): 5 to 6 s each on 4 vCPUs (AMD EPYC).", "PBEsol+U search for the lowest filling of the orbitals (12 atoms, 32 k-points, spin-polarised, light settings): 32 s on 4 vCPUs (AMD EPYC).", "HSE06 single point with band energies (12 atoms, 64 k-points, bands at 3 k-points, spin-polarised): 75 s on 16 vCPUs (AMD EPYC).", "Together these used 34 vCPU-minutes."]}}